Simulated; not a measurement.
{"formula": "ZnTa2O6", "space_group": "Pbcn", "property": "point defect", "of": {"defect": "Ta on Zn's site"}, "method": {"name": "HSE06 supercell at one k-point, with the atoms held where r²SCAN left them after a search in PBEsol, and corrected for its size", "program": "VASP 6.6.1, with our DFT code for the band gap and the permittivities, and pydefect 0.10.1 for the correction", "known_error": "This sort of defect wasn't checked systematically, but donors' levels deeper than 0.1 eV were 0.3 eV from measured ones on average, and anion vacancies' 0.5 eV."}, "notes": ["Charges from +3 to +1 were calculated, in a supercell of 144 atoms whose images lie 10.1 Å apart. There, at one mean-value k-point, away from Γ, VASP relaxed eleven defect structures with PBEsol, and then, with r²SCAN, the best at each charge that the defect held. A relaxation stops, often at its first step in the second functional, once it is predicted to gain under 4 meV more in the first or 8 meV in the second, and that gain is counted. One that runs out of steps may have up to 50 meV left. The size correction (after Kumagai and Oba) uses a static permittivity of 27 to 52 by axis.", "Where Ta has a partly filled d or f shell, its levels are less sure, since its structures and spins come from semilocal functionals, and a hybrid too can misplace such a shell.", "Only the nearest neighbours are listed, so longer bonds may be left out.", "In such a compound of Ta, HSE06's gap may be too wide as well as too narrow, and the levels' depths err with it.", "The remaining notes are on the crystal's structure and ground state.", "In a wide-gap oxide of Ti, V, Nb, Ta, Mo or W, the gap in r²SCAN is typically 0 to 15% below the measured edge of absorption, by our tests."], "caution": "Some of these results are doubtful; see the notes after them.", "values": {"host_band_gap_eV": 4.65, "stable_charges": null, "transition_levels": [{"charges": "+3/+1", "above_valence_band_eV": 4.13, "below_conduction_band_eV": 0.52}, {"charges": "+1/0", "above_valence_band_eV": null, "below_conduction_band_eV": null}]}, "structure": {"cell": {"a": 4.707, "b": 17.119, "c": 5.059}, "sites": [["Zn", "4c", 0, 0.1022, 0.25], ["Ta", "4c", 0, 0.444, 0.25], ["Ta", "4c", 0, 0.7802, 0.25], ["O", "8d", 0.2187, 0.4646, 0.5719], ["O", "8d", 0.2299, 0.1286, 0.5987], ["O", "8d", 0.239, 0.2106, 0.0738]], "relaxed_in": "r²SCAN", "starting_structure": "a measured one from the Crystallography Open Database"}, "ground_state": {"method": "r²SCAN", "program": "our DFT code", "energy_above_hull_meV_per_atom": 0, "magnetic_order": "none"}, "notes_on_the_results": {"notes": ["VASP then ran HSE06 on four of the defect's structures and on the perfect cell, with the atoms held. Those are the states that were stable in r²SCAN or might become so, with any other spin that lay lowest in PBEsol but that neither of the two could hold, and the hybrid hasn't tested any other charge. The valence-band top is the perfect cell's highest level, moved by r²SCAN's step from its k-point to the true top, and the gap of 4.7 eV is HSE06's by our DFT code. These values leave out spin–orbit coupling, which narrows the ground state's gap by 0.09 eV.", "The study in r²SCAN has these doubts. No charge more negative than +1 was calculated. The defect may rearrange again to take more carriers, so which of those are stable isn't known. The hybrid ran only on its structures, so a level beside a charge of 0 isn't settled here either.", "As the Fermi level rises through the gap, the defect's charge seems to go from +3 to +1, then 0. (+3/+1) lies 4.13 eV above the valence-band top and 0.52 eV below the conduction-band bottom. It takes more than one electron at once (negative U), and there the charge +2 lies 0.12 eV higher. (+1/0) isn't settled: at a charge of 0, its electron might trap itself in so polar a crystal, and no distortion that would trap it was calculated. It isn't known whether the defect can turn negative.", "Counting from the valence-band top, the study from r²SCAN's energies, in the same gap, has (+3/+1) at 4.17 eV; (+1/0) not settled. Not all of that study's levels are settled.", "At a charge of +3, it has 6 O at 1.90 to 2.14 Å, where Zn had 6 O at 1.97 to 2.35 Å. At a charge of +1, it has 6 O at 1.92 to 2.14 Å, where Zn had 6 O at 1.97 to 2.35 Å, and lies 0.3 Å off the site."]}, "run_times": {"this_property": ["Our DFT code, r²SCAN single point (36 atoms, 24 k-points): 17 s on 4 vCPUs (AMD EPYC).", "Our DFT code, HSE06 single point with band energies (36 atoms, 18 k-points, bands at 5 k-points): 3.6 min on 16 vCPUs (AMD EPYC).", "Our DFT code, r²SCAN single point with band energies (36 atoms, 50 k-points, bands at 4 k-points): 11 s on 16 vCPUs (AMD EPYC).", "Our DFT code, r²SCAN DFPT Γ-point phonons, permittivity and Born charges with their ground state (36 atoms, 24 k-points, further k-points of its own for the field's response): 2.3 min on 16 vCPUs (AMD EPYC).", "pydefect, finite-size charge corrections, 23 runs: 2 to 14 s each on 4 vCPUs (AMD EPYC), summing to 1.7 min.", "Its runs, timed or not, include those on the perfect crystal, and the semilocal search for the defect's structures."]}}